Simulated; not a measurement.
{"formula": "C16H18O3", "space_group": "P2_1", "property": "band gap under pressure", "method": {"name": "r²SCAN+rVV10, from cells of slightly less and more volume with the shape and atoms relaxed, at 0 K", "program": "dft", "known_error": "In our tests of r²SCAN on nine mostly stiff crystals without moments, the gap's dE/d ln V was on average 1.0 eV from the measured one and its dE/dP 7 meV per GPa, though a soft crystal's error per GPa can be many times that."}, "notes": ["Its molecules, chains or layers are only weakly bound to one another, so the modulus, and any slope per GPa, is rough.", "The remaining notes are on the crystal's structure and ground state.", "In a crystal of molecules, the gap in r²SCAN+rVV10 was typically 35 to 45% narrower than by G₀W₀ in our tests."], "caution": "Some of these results are doubtful; see the notes after them.", "values": {"gap_slope_with_pressure_meV_per_GPa": -54.9, "gap_slope_with_log_volume_eV": 0.79, "least_direct_gap_slope_with_log_volume_eV": 0.76, "hydrostatic_bulk_modulus_GPa": 14.4}, "structure": {"cell": {"a": 8.648, "b": 5.01, "c": 14.232, "beta": 104.68}, "sites": [["C", "2a", 0.0095, 0, 0.1743], ["C", "2a", 0.0285, 0.1694, 0.706], ["C", "2a", 0.058, 0.6496, 0.9142], ["C", "2a", 0.0828, 0.2999, 0.7949], ["C", "2a", 0.1244, 0.9596, 0.6705], ["C", "2a", 0.1237, 0.7423, 0.3512], ["C", "2a", 0.1631, 0.0684, 0.2303], ["C", "2a", 0.1919, 0.5713, 0.9783], ["C", "2a", 0.191, 0.4374, 0.5093], ["C", "2a", 0.2149, 0.9377, 0.3191], ["C", "2a", 0.2219, 0.6524, 0.4439], ["C", "2a", 0.2523, 0.2545, 0.8558], ["C", "2a", 0.2709, 0.3156, 0.964], ["C", "2a", 0.3584, 0.7973, 0.4599], ["C", "2a", 0.3666, 0.4247, 0.8144], ["C", "2a", 0.3865, 0.3677, 0.2514], ["H", "2a", -0.0042, 0.8284, 0.9269], ["H", "2a", 0.091, 0.7589, 0.6887], ["H", "2a", 0.1054, 0.9689, 0.592], ["H", "2a", 0.0932, 0.4862, 0.5422], ["H", "2a", 0.1602, 0.2499, 0.4697], ["H", "2a", 0.2143, 0.1532, 0.9955], ["H", "2a", 0.2523, 0.9811, 0.7022], ["H", "2a", 0.241, 0.6829, 0.0446], ["H", "2a", 0.2832, 0.044, 0.8517], ["H", "2a", 0.2976, 0.4028, 0.5683], ["H", "2a", 0.3602, 0.4686, 0.3134], ["H", "2a", 0.3432, 0.6363, 0.8225], ["H", "2a", 0.3495, 0.3839, 0.7371], ["H", "2a", 0.4253, 0.5108, 0.2047], ["H", "2a", 0.4646, 0.7993, 0.5193], ["H", "2a", 0.4799, 0.2196, 0.2766], ["H", "2a", 0.4915, 0.3879, 0.8516], ["H", "2a", 0.4839, 0.1571, 0.0085], ["O", "2a", 0.2456, 0.2487, 0.1916], ["O", "2a", 0.3593, 0.971, 0.3857], ["O", "2a", 0.4357, 0.3306, 0.0158]], "relaxed_in": "r²SCAN+rVV10", "starting_structure": "a measured one from the Crystallography Open Database"}, "ground_state": {"method": "r²SCAN+rVV10", "program": "dft", "energy_above_hull_meV_per_atom": 183, "band_gap_eV": 2.69, "magnetic_order": "none"}, "notes_on_the_results": {"notes": ["With 2% less and more volume (steps of 0.02 in ln V), and the shape and atoms relaxed, the pressure changes by +0.32 and −0.26 GPa, which is a bulk modulus of 14.4 GPa. Each 1% of volume changes a by 0.32%, b by 0.34% and c by 0.40%, and the angles too.", "The r²SCAN+rVV10 gap changes by −16 meV when squeezed and by +16 meV when stretched, so dE/d ln V is 0.79 eV and dE/dP is −54.9 meV per GPa.", "The least direct gap changes by −15 meV when squeezed and by +15 meV when stretched, so its dE/d ln V is 0.76 eV and its dE/dP is −52.6 meV per GPa.", "A slope of under 1 eV in the volume is within the method's error, so even its sign is unsure.", "The remaining notes are on the crystal's structure and ground state.", "Its volume ends 5% smaller than in the measured structure from which it began. The calculation leaves out thermal and zero-point expansion."]}, "run_times": {"this_property": ["r²SCAN+rVV10 relaxation in a fixed cell, 9 runs (74 atoms, 60 k-points): from 80 s (5 steps) to 3.0 min (10 steps) on 16 vCPUs (Intel Xeon), summing to 18 min.", "r²SCAN+rVV10 single point with band energies, 3 runs (74 atoms, 18 k-points, bands at 34 k-points): 32 to 50 s each on 16 vCPUs (Intel Xeon), summing to 1.9 min.", "Together these used 5.2 vCPU-hours."]}}